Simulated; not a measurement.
{"formula": "Sm2Cu3As3", "space_group": "Pnma", "property": "Bader charges", "method": {"name": "r²SCAN, with Bader's analysis of the density", "program": "our DFT code", "known_error": "In our tests on ten compounds of lanthanides with 4f in the core, our DFT code's charge on the lanthanide was 0.03 to 0.08 e higher than VASP's, and no other element's differed by more."}, "notes": ["Sites are numbered by element in the order of the structure's list, and are given only where an element's atoms differ by 0.05 e or more.", "A Bader charge is not an oxidation state: in a salt it's usually smaller, and in an alloy it also counts how the atoms share the space.", "Our own script averages the atoms' charges, and gives any maximum of the density on a bond between two like atoms of a non-metal or metalloid to those atoms.", "Electrons between the atoms, as in an electride, count as an atom's unless the density has a maximum there.", "The remaining notes are on the crystal's structure and ground state.", "Sm is calculated as trivalent, with its 4f electrons held in the core, so their moment and levels are left out. Its PAW file is pslibrary's, regenerated with an added f projector that was set by agreement with VASP."], "caution": "The crystal's structure or ground state is in some doubt; see the notes after the results.", "values": {"mean_charges_e": {"Sm": 1.65, "Cu": 0.08, "As": -1.18}, "charges_of_unlike_sites_e": {"Cu1": 0.11, "Cu2": 0.05, "Cu3": 0.09, "As1": -1.01, "As2": -1.14, "As3": -1.39}, "mean_basin_volumes_Å3": {"Sm": 18.2, "Cu": 13.7, "As": 24.1}}, "structure": {"cell": {"a": 13.428, "b": 4.025, "c": 11.095}, "sites": [["Sm", "4c", 0.0026, 0.25, 0.1589], ["Sm", "4c", 0.2949, 0.25, 0.0672], ["Cu", "4c", 0.0124, 0.25, 0.6018], ["Cu", "4c", 0.2766, 0.25, 0.3561], ["Cu", "4c", 0.3321, 0.25, 0.7747], ["As", "4c", 0.0981, 0.25, 0.3982], ["As", "4c", 0.1449, 0.25, 0.7602], ["As", "4c", 0.3675, 0.25, 0.5571]], "relaxed_in": "r²SCAN", "starting_structure": "a calculated one from the Materials Project"}, "ground_state": {"method": "r²SCAN", "program": "our DFT code", "energy_above_hull_meV_per_atom": 21, "magnetic_order_without_4f_moments": "none"}, "notes_on_the_results": {"notes": ["The remaining notes are on the crystal's structure and ground state.", "The ground state's bands, in r²SCAN, touch or overlap only slightly, and that functional can close a real gap."]}, "run_times": {"this_property": ["Our DFT code, r²SCAN single point with Bader charges (32 atoms, 162 k-points): 98 s on 16 vCPUs (Intel Xeon)."]}}